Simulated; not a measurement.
{"formula": "C10H6N2O4", "space_group": "C2/c", "property": "relaxed structure and formation energy", "method": {"name": "r²SCAN+rVV10", "program": "dft", "known_error": "On molecular and organic crystals with hydrogen in our tests, none with a Hubbard U, it put 14 formation energies 0.1 eV per atom below their measured enthalpies, and made volumes 5% too small, on average. Its competing phases and elements may have used any of our builds. Put on one zero, their energies agreed within 0.13 meV per atom in nine of ten, but about one magnetic run in fifty ended in another state."}, "notes": ["The hull is built from a list of measured and predicted phases of these elements, in the same method. Most of those were relaxed by a learned potential and then loosely by DFT, which in a few left the potential's cell as it was.", "The formation energy leaves out zero-point energy, which matters with so much hydrogen.", "The cohesive energy is relative to free atoms, and not to free molecules.", "An organic compound can lie far above the hull and still keep, since its bonds change only over high barriers.", "The groups are judged by their atoms' distances, and leave out bonds to metals.", "A label such as C1 counts that element's sites, in the structure's order.", "The formation energy is relative to graphite, H₂ molecules, O₂ molecules and N₂ molecules.", "Our list of phases has no other structure of this formula, so none was compared.", "In a crystal of molecules, the gap in r²SCAN+rVV10 was typically 35 to 45% narrower than by G₀W₀ in our tests."], "values": {"formation_energy_eV_per_atom": -0.17, "energy_above_hull_meV_per_atom": 398, "cohesive_energy_eV_per_atom": 5.27, "band_gap_eV": 2.5, "gap_is_direct": false, "least_direct_gap_eV": 2.53, "density_g_per_cm3": 1.67, "volume_Å3_per_atom": 9.88, "magnetic_order": "none", "covalent_groups_of_non_metals_per_formula_unit": {"C10H6N2O4": 1}, "dimensions_of_bonding": 0, "is_polar": false, "nearest_neighbours_Å": {"C–H": 1.08, "C–O": 1.21, "O–N": 1.23, "C–C": 1.33, "C–N": 1.4}, "neighbours": {"C1 and C2": "2 C at 1.39 to 1.40 Å and 1 N at 1.40 to 1.45 Å", "C3, C4 and C5": "1 H at 1.08 Å and 2 C at 1.33 to 1.49 Å (C–C–C 109 to 120°)", "C6": "1 O at 1.21 Å, 1 N at 1.41 Å and 1 C at 1.49 Å", "H1, H2 and H3": "1 C at 1.08 Å", "O1": "1 N at 1.23 Å", "O2": "1 C at 1.21 Å", "N1": "3 C (1 at 1.40 and 2 at 1.41 Å)", "N2": "2 O at 1.23 Å (123° apart) and 1 C at 1.45 Å"}, "lowest_mixture_of_other_formulas": [{"formula": "NH4HCO3", "space_group": "Pccn", "share_of_atoms": 0.455, "formation_energy_eV_per_atom": -0.965, "structure_is_from": "the Materials Project"}, {"formula": "C", "share_of_atoms": 0.364}, {"formula": "C3H3O3N3", "space_group": "C2/c", "share_of_atoms": 0.182, "formation_energy_eV_per_atom": -0.711, "structure_is_from": "the Materials Project"}], "energy_above_that_mixture_meV_per_atom": 398}, "measured": ["Measured at an unlisted temperature: a = 10.535 Å, b = 11.624 Å, c = 8.148 Å and β = 109.69° (Moreno-Fuquen et al., Acta Crystallographica E, 2003; COD 2202439). The relaxed volume is 7.5% smaller. In the measured cell, the relaxed fractional coordinates put every atom but H within 0.06 Å of its measured place, and every H within 0.23 Å. A measured place of H is often rough, above all where it was found with X-rays, which hardly see H and put it too near the atom that it is bonded to.", "Measured: volume 10.68 Å³/atom (293 K, diffraction)."], "structure": {"cell": {"a": 10.319, "b": 11.502, "c": 7.736, "beta": 108.82}, "sites": [["C", "4e", 0, 0.0908, 0.25], ["C", "4e", 0, 0.8527, 0.25], ["C", "8f", 0.0668, 0.4057, 0.2616], ["C", "8f", 0.1071, 0.0309, 0.3758], ["C", "8f", 0.1068, 0.0893, 0.8773], ["C", "8f", 0.1159, 0.2835, 0.2738], ["H", "8f", 0.1332, 0.4797, 0.271], ["H", "8f", 0.1879, 0.1379, 0.9743], ["H", "8f", 0.1876, 0.0793, 0.4734], ["O", "8f", 0.068, 0.3239, 0.8896], ["O", "8f", 0.2309, 0.2484, 0.2994], ["N", "4e", 0, 0.2129, 0.25], ["N", "4e", 0, 0.7267, 0.25]], "relaxed_in": "r²SCAN+rVV10", "before_relaxation": {"source": "a measured one from the Crystallography Open Database", "space_group": "C2/c", "cell": {"a": 10.535, "b": 11.624, "c": 8.148, "beta": 109.69}, "sites": [["C", "4e", 0, 0.089, 0.25], ["C", "4e", 0, 0.8542, 0.25], ["C", "8f", 0.0644, 0.4015, 0.262], ["C", "8f", 0.1022, 0.03, 0.3737], ["C", "8f", 0.1024, 0.0886, 0.8746], ["C", "8f", 0.1139, 0.281, 0.2734], ["H", "8f", 0.1172, 0.4669, 0.2707], ["H", "8f", 0.1703, 0.1292, 0.9576], ["H", "8f", 0.1706, 0.0703, 0.4562], ["O", "8f", 0.0646, 0.3216, 0.8841], ["O", "8f", 0.2259, 0.2465, 0.2977], ["N", "4e", 0, 0.2115, 0.25], ["N", "4e", 0, 0.7284, 0.25]]}}, "notes_on_the_results": {"notes": ["DFT reaches this structure both by itself and after a learned potential has taken the relaxation's first steps. No distortion of lower symmetry was looked for, except any that an order of spins or orbitals brings, so the crystal may be unstable against one.", "Its volume ends 7% smaller than in the measured structure from which it began. The calculation leaves out thermal and zero-point expansion.", "The strongest bonds, judged by their lengths, form separate C₁₀H₆O₄N₂ groups, and the shortest contact between those is H–H at 2.33 Å. Between atoms other than H it is C–O at 2.89 Å.", "No moments survive from a start with parallel spins.", "The band gap is indirect, from Γ to the zone-boundary point k = (0.5, 0.5, −0.5). The least direct gap lies at Γ. Here k is in the reciprocal axes of the conventional cell."]}, "run_times": {"relaxation_and_ground_state": ["The learned potential PET-MAD, first guess at the structure, which DFT may not use (44 atoms): 22 s on 4 vCPUs (AMD EPYC).", "r²SCAN+rVV10 single point, 2 runs (44 atoms, spin-polarised): 11 s (18 k-points) and 11 s (3×3×3 k-mesh) on 16 vCPUs (Intel Xeon).", "r²SCAN+rVV10 relaxation, 5 runs (44 atoms): from 9 s (3×3×3 k-mesh, 2 steps) to 21 s (12 k-points, 10 steps) on 16 vCPUs (Intel Xeon), summing to 75 s.", "r²SCAN+rVV10 single point with band energies, 2 runs (44 atoms, 3×3×3 k-mesh): 17 s (bands at 67 k-points) and 21 s (bands at 51 k-points) on 16 vCPUs (Intel Xeon).", "Together these used 37 vCPU-minutes."]}}